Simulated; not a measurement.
{"formula": "Cs2Tl2HgSe4", "space_group": "P-1", "property": "orbital make-up of the electronic states", "method": {"name": "r²SCAN+rVV10, with Löwdin's projections of the states", "program": "our DFT code", "known_error": "In our tests on 61 crystals, our DFT code and VASP agreed within 0.05 eV on a centre and 1 point on a share nine times in ten, but another choice of orbitals often changes a share by 10 to 60% of itself, and typically moves a centre by 0.1 eV, or by 0.3 for an early metal's d and 0.7 for a metal's p."}, "notes": ["Our DFT code projects the states on free atoms' orbitals, made orthogonal by Löwdin's method, and our own script averages over energy, so counts and shares are approximate.", "A shell's centre is the mean energy of the middle 80% of its filled states, over all its element's atoms, and its marks are the means around their 10% and 90% points. Its count includes its share of the bonds, so a formally empty shell has one too.", "Energies are from the valence-band top, and states are counted down to −17 eV. A shell may have gaps between its marks, so its centre is a mean and needn't be a level. Weight in a distant band can pull a mark far out, and the centre too.", "The shares of the highest filled and the lowest empty state are means over any states that are degenerate with them. Those within 0.3 eV can differ, since a flatter band nearby can outweigh that state.", "The rest of the states lies in shells that aren't named, such as most elements' outer s, or in no orbital, as between the atoms. Most metals' empty p shells aren't projected on, so their neighbours' counts and shares take in part of that weight.", "The empty d shell of Cs isn't projected on, so the other atoms' shares take in part of that weight.", "These states are calculated without spin–orbit coupling, which would split Cs 5p, Hg 5d, Se 4p and Tl 6p.", "The remaining notes are on the crystal's structure and ground state.", "The gap in r²SCAN+rVV10 is typically 20 to 30% too narrow, by our tests."], "caution": "The crystal's structure or ground state is in some doubt; see the notes after the results.", "structure": {"cell": {"a": 6.094, "b": 7.01, "c": 8.065, "alpha": 73.7, "beta": 89.18, "gamma": 71.3}, "sites": [["Cs", "2i", 0.1902, 0.2068, 0.4068], ["Tl", "2i", 0.3113, 0.3585, 0.8856], ["Hg", "1a", 0, 0, 0], ["Se", "2i", 0.3007, 0.8297, 0.8351], ["Se", "2i", 0.3695, 0.6441, 0.3903]], "relaxed_in": "r²SCAN+rVV10", "starting_structure": "a calculated one from the Alexandria database"}, "values": {"filled_shells": {"Cs 5p": {"electrons_per_atom": 5.9, "centre_eV": -8.44, "lower_mark_eV": -8.8, "upper_mark_eV": -8.1}, "Tl 6s": {"electrons_per_atom": 1.8, "centre_eV": -4.68, "lower_mark_eV": -6.2, "upper_mark_eV": -0.8}, "Tl 6p": {"electrons_per_atom": 1.2, "centre_eV": null, "lower_mark_eV": null, "upper_mark_eV": -0.5}, "Hg 5d": {"electrons_per_atom": 9.9, "centre_eV": -7.16, "lower_mark_eV": -7.5, "upper_mark_eV": -6.7}, "Se 4p": {"electrons_per_atom": 4.7, "centre_eV": -1.97, "lower_mark_eV": -5.1, "upper_mark_eV": -0.3}}, "shares_within_0.3_eV_of_the_valence_band_top_percent": {"Se 4p": 83, "Tl 6s": 7, "Tl 6p": 6, "the rest": 4}, "shares_within_0.3_eV_of_the_conduction_band_bottom_percent": {"Se 4p": 53, "Tl 6p": 15, "Hg 5d": 1, "the rest": 32}, "shares_of_the_highest_filled_state_percent": {"Se 4p": 70, "Tl 6s": 16, "Tl 6p": 10, "Hg 5d": 1, "the rest": 3}, "shares_of_the_lowest_empty_state_percent": {"Se 4p": 46, "Tl 6p": 19, "Hg 5d": 1, "the rest": 34}}, "ground_state": {"method": "r²SCAN+rVV10", "program": "our DFT code", "energy_above_hull_meV_per_atom": 45, "magnetic_order": "none"}, "notes_on_the_results": {"notes": ["Part of Tl 6p lies far down, among the s bands, which pull its lower mark down to −11.9 eV, and can pull its centre too, which comes out at −3.17 eV, so neither is given as a value.", "The highest energy at which Cs 5p holds most of the states is −8.13 eV, and the next band begins 0.50 eV above that.", "The remaining notes are on the crystal's structure and ground state.", "Started from a learned potential's guess instead, DFT relaxes the crystal into another form, with space group P-1 and 33.73 Å³ per atom, which is 13 meV per atom lower, and which the energy above the hull doesn't count."]}, "run_times": {"this_property": ["Our DFT code, r²SCAN+rVV10 single point with density of states (9 atoms, 80 k-points, 630-point k-mesh for the density of states): 51 s on 16 vCPUs (Intel Xeon)."]}}